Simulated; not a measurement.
{"formula": "Ra2AcBiO6", "space_group": "R-3", "property": "refractive index and optical absorption", "method": {"name": "r²SCAN by independent particles, moved to HSE06's gap, without excitons, local fields, phonons or spin–orbit coupling", "program": "dft", "known_error": "In our tests on 54 crystals with direct gaps over 1.2 eV, it missed the refractive index measured below the gap by 3% on average, while Abbe numbers were about a quarter too high, and absorption near the edge was often only half the measured."}, "notes": ["If p, d or f levels of Bi form a band edge, spin–orbit coupling mixes them, which can brighten a weak or forbidden transition, though not one that parity forbids.", "The onsets share the error of HSE06's gap. In our tests on 56 compounds of Tl, Pb or Bi, HSE06 without spin–orbit coupling missed the measured gap by 0.5 eV on average, and was usually too wide.", "Coordinates of k are in the reciprocal axes of the conventional cell.", "The remaining notes are on the crystal's structure and ground state.", "Nearly all the compounds of Ra from which the hull is built are copies of like elements' compounds, so a missing competing phase is likelier than usual.", "The gap in r²SCAN is typically 20 to 30% too narrow, by our tests.", "With spin–orbit coupling a gap in r²SCAN is usually too narrow, so it needn't be nearer the real one than the gap without."], "structure": {"cell": {"a": 6.404, "c": 15.426}, "sites": [["Ra", "6c", 0, 0, 0.2475], ["Bi", "3a", 0, 0, 0], ["Ac", "3b", 0, 0, 0.5], ["O", "18f", 0.0275, 0.4583, 0.7456]], "relaxed_in": "r²SCAN", "starting_structure": "a guess, made by putting other elements into another crystal's structure, with its cell estimated from like compounds, by learned potentials and a fit to DFT's volumes"}, "values": {"refractive_index_at_long_wavelengths": 2.04, "electronic_permittivity": 4.16, "refractive_index_at_589_nm": 2.1, "refractive_index_at_589_nm_by_polarisation": {"across c": 2.11, "along c": 2.08}, "birefringence_at_long_wavelengths": 0.019, "birefringence_at_589_nm": 0.021, "abbe_number": 23, "onset_of_direct_absorption_at_1_per_μm_eV": 4.0, "onset_above_band_gap_eV": 0.61, "onset_of_direct_absorption_at_10_per_μm_eV": 4.24, "direct_absorption_at_589_nm_per_μm": 0, "efficiency_of_an_ideal_solar_cell_0.5_μm_thick_by_direct_absorption_percent": 0.0}, "ground_state": {"method": "r²SCAN", "program": "dft", "energy_above_hull_meV_per_atom": 0, "magnetic_order": "none"}, "notes_on_the_results": {"notes": ["Every transition is moved up by 1.01 eV, which makes the least direct gap 3.85 eV, as in HSE06. The band gap in HSE06 is 3.39 eV, and without phonons nothing is absorbed between the two.", "The transition across r²SCAN's least direct gap, at the zone-boundary point k = (0, 0.5, 1), is forbidden or nearly so: its Kane energy 2|p|²/m is under 0.01 eV. The first transition at that point whose mean Kane energy is 1 eV or more lies 0.63 eV higher.", "The polarisations' onsets lie close together: their spread, from where one reaches 1 per μm to where all do, is 0.04 eV.", "Up to 11 eV, the mean ε₂, smoothed by 0.1 eV, has peaks of 4.0 at 4.6 eV and 6.7 at 8.0 eV.", "Spin–orbit coupling, which is left out, narrows the band gap by 0.27 eV, but hardly changes the least direct one."]}, "run_times": {"this_property": ["HSE06 single point with band energies (10 atoms, 4×4×4 k-mesh, bands at 2 k-points): 43 s on 16 vCPUs (Intel Xeon).", "r²SCAN single point with independent-particle optics, 2 runs (10 atoms, 98 k-points): 22 s (1 k-point for the optics, 40 empty bands) and 7.9 min (59 empty bands, k·p interpolation between the k-points) on 4 vCPUs (Intel Xeon).", "Together these used 44 vCPU-minutes."]}}